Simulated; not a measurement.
{"material": "amorphous SiO₂/largely crystalline HfO₂ with an oxide layer of 75% Ti and 25% Hg", "family": "dipole layers between amorphous silica and largely crystalline hafnia", "design": {"dopant": "Ti", "codopant": "Hg", "share": 25}, "added_cations_1e14_per_cm2": {"Hg": 1.81, "Ti": 5.44}, "method": "Learned potentials made this structure. NEP89 quenched the two films, and PET-MAD relaxed them, and then, with every mass set to 25 u, melted the middle of the stack at 5000 K, held it at 3200 K for 4.5 ps, cooled it to 1400 K in 9 ps and then to 100 K, and relaxed it. r²SCAN at 500 eV (PAW, Γ point, dipole correction) then relaxed it for up to 12 steps, towards 0.12 eV/Å. Atoms tagged 0 stayed where the potentials put them, and those tagged 2 moved as one body. The undoped stacks' and crystalline oxides' values were calculated beforehand in the DFT code, with the same PAW files. A threshold shift is the vacuum step of a blank, which is the same stack with a layer of HfO₂, less this stack's.", "check_against_measurements": "This method missed its check: for six elements, differences between mean shifts were 0.32 V off, where 0.25 was allowed and predicting no change gives 0.44. That supports a large change's direction, and not its size. The other quantities are unchecked. No measured shift was compared for Hg. Measured with Ti alone, in other stacks: about +0.25 V for 1 nm of its oxide (Maeng et al., Applied Physics Letters 96, 082905, 2010).", "limits": "There is no silicon channel, gate metal or fixed charge, and the layer was put at the interface by hand. The potentials have no explicit long-range electrostatics. PET-MAD's energies favour large dipoles more than r²SCAN's do, so it probably exaggerates differences between layers. The slab's free faces can set its gap. The melt's height is fixed by an assumed volume for each oxide, which the added thickness mostly repeats.", "note": "This is one small glass. Its step scatters from glass to glass by 0.6 to 1.2 V, depending on the layer, so only the mean of many is a prediction. A state's shares are as the DFT code divides it among the atoms, and another division would give other shares.", "zero_of_the_shifts": "The blank only adds HfO₂ to HfO₂, which should shift nothing, yet its vacuum step lies 0.26 ± 0.05 V from that of the stack with no layer, for an unknown cause. So the zero of these shifts is unsure by about that much, and those from the blank were mostly more negative than the measured ones.", "threshold_shift_of_all_cells_V": {"mean": -0.39, "standard_error": 0.068, "cells": 112, "mean_from_the_stack_with_no_layer": -0.12}, "r2SCAN": {"vacuum_step_hafnia_less_silica_eV": -0.526, "slab_gap_eV": 2.397, "highest_filled_state_shares": {"O": 0.95, "Si": 0.0, "Hf": 0.05, "Ti": 0.0, "Hg": 0.0}, "lowest_empty_state_shares": {"O": 0.47, "Si": 0.02, "Hf": 0.02, "Ti": 0.04, "Hg": 0.46}, "threshold_shift_V": -1.296, "largest_force_left_eV_per_angstrom": 0.645, "dopants": {"Hg": {"effective_coordination_number": 2.16, "oxygen_bond_angstrom": 2.101, "share_of_its_oxygens_on_Si": 0.75, "share_of_its_oxygens_on_Hf": 0.5}, "Ti": {"effective_coordination_number": 4.41, "oxygen_bond_angstrom": 1.868, "share_of_its_oxygens_on_Si": 0.14, "share_of_its_oxygens_on_Hf": 0.76}}, "Si_O_Si_bridges": 44, "oxygens_on_one_Si": 8, "O_O_bonds": 0}, "structure_from_the_learned_potentials": {"cell_angstrom": [10.5, 10.5, 29.0], "elements": "O O Si O O O O O O Si Si Si Si O O Si O Si O O O Si Si O O Si O O Si O O O O Si O Si Si O O Si O O O O O O O O Si O O O Si O O O O Si Si Si Si O Si Si O O O O O Si O O Hf O O Hf O Hf Hf O O O Hf Hf O O Hf O Hf O Hf O O O Hf O Hf O O O O O Hf O O O O O O O O O O O O O O O O Hf O O Hf Hf O O O Hf O O Hf Hf O O O Hf O O Hf Hf O Hf Hf Hf Ti Ti O O Ti O O Hg O Ti O O O O Hg O O O Ti O O Ti", "tags": "1100100101001000111011101110101010011110011010010110010101100001001110102121212121212111222222121111122122221112111121111112112222112222122121221111111111111111111111", "positions_angstrom": [[2.194, 0.599, 14.671], [4.407, 8.461, 9.91], [0.344, 5.976, 6.208], [9.718, 9.804, 5.396], [5.198, 4.999, 10.391], [4.152, 6.838, 7.895], [7.251, 0.693, 5.281], [8.885, 3.888, 11.719], [0.529, 8.757, 7.515], [7.464, 10.426, 11.314], [0.458, 9.596, 8.887], [3.5, 6.407, 6.468], [5.393, 5.524, 11.924], [6.832, 5.11, 6.758], [0.654, 3.058, 7.939], [5.507, 4.121, 6.626], [6.89, 10.382, 9.778], [9.293, 8.108, 11.008], [7.453, 5.223, 9.069], [6.113, 8.684, 7.9], [1.6, 2.423, 10.377], [6.167, 4.179, 9.392], [8.509, 5.414, 12.182], [4.323, 5.068, 6.011], [0.101, 8.209, 11.933], [1.423, 9.048, 11.569], [1.297, 3.19, 17.957], [5.189, 3.599, 8.134], [0.533, 2.128, 9.242], [5.562, 2.706, 5.754], [4.959, 7.079, 12.062], [8.28, 10.356, 7.484], [8.449, 1.199, 11.47], [6.818, 10.139, 8.167], [4.544, 0.043, 5.364], [0.874, 0.399, 13.804], [4.398, 3.262, 13.906], [6.527, 0.196, 12.572], [9.631, 8.88, 9.599], [5.759, 1.071, 5.918], [3.595, 9.379, 7.515], [5.362, 3.404, 15.183], [4.946, 10.266, 14.649], [9.48, 6.137, 7.137], [4.277, 9.806, 12.125], [8.721, 3.647, 7.488], [3.735, 7.748, 5.506], [1.614, 9.294, 9.972], [0.486, 8.895, 5.881], [9.515, 2.459, 9.654], [8.071, 8.956, 11.618], [1.92, 6.02, 6.685], [4.563, 8.34, 8.319], [6.919, 2.946, 10.156], [1.916, 9.595, 5.436], [4.572, 4.529, 12.869], [0.292, 7.362, 5.311], [4.127, 8.335, 11.497], [5.043, 0.319, 13.147], [8.717, 0.44, 6.012], [3.476, 9.358, 5.886], [0.119, 4.393, 5.729], [10.071, 3.192, 6.723], [8.41, 2.651, 10.772], [9.642, 1.796, 6.011], [0.574, 0.648, 8.511], [2.597, 7.99, 11.922], [1.339, 10.473, 12.293], [4.603, 1.877, 13.054], [8.234, 5.179, 7.625], [7.311, 6.554, 15.803], [5.866, 0.78, 7.514], [6.633, 5.857, 22.193], [10.086, 6.958, 15.819], [4.884, 6.971, 21.902], [6.454, 3.123, 16.855], [6.631, 4.484, 23.665], [4.757, 9.298, 19.275], [1.385, 3.194, 23.293], [10.186, 3.279, 19.841], [3.135, 4.485, 23.664], [6.68, 5.47, 20.03], [8.384, 8.444, 23.289], [2.943, 6.967, 17.505], [1.386, 9.699, 21.706], [10.222, 8.364, 20.084], [10.075, 1.801, 18.466], [2.847, 8.426, 19.129], [3.132, 5.857, 22.19], [3.133, 9.734, 23.665], [10.134, 0.611, 22.189], [10.134, 4.487, 23.666], [3.134, 2.044, 23.719], [6.634, 7.294, 23.718], [2.289, 3.9, 16.212], [1.385, 4.448, 21.709], [1.496, 4.54, 19.526], [8.732, 5.765, 17.931], [2.556, 5.931, 15.697], [0.195, 9.574, 14.466], [5.156, 2.795, 18.513], [8.382, 4.449, 21.71], [8.384, 3.193, 23.292], [6.648, 10.145, 19.996], [10.134, 2.046, 23.717], [3.133, 7.293, 23.715], [4.884, 1.722, 21.902], [10.134, 7.296, 23.717], [3.244, 2.039, 16.598], [3.322, 4.833, 17.788], [10.026, 0.416, 20.101], [8.382, 9.698, 21.705], [8.146, 2.947, 18.284], [3.08, 3.267, 19.956], [6.706, 1.188, 16.333], [1.156, 6.259, 18.242], [8.383, 6.973, 21.901], [0.292, 8.743, 17.724], [6.126, 8.909, 17.561], [3.519, 10.488, 15.971], [9.135, 5.661, 13.639], [8.557, 0.189, 18.216], [1.32, 9.625, 19.551], [6.633, 0.608, 22.192], [3.2, 0.291, 20.115], [0.349, 4.094, 15.51], [10.133, 9.737, 23.658], [1.385, 8.444, 23.289], [4.883, 9.695, 21.708], [1.385, 1.725, 21.902], [8.49, 4.465, 19.523], [3.219, 1.816, 18.6], [4.885, 4.446, 21.707], [6.634, 2.044, 23.718], [6.634, 9.735, 23.664], [4.884, 8.441, 23.291], [3.1, 5.76, 20.142], [8.383, 1.724, 21.901], [3.133, 0.608, 22.193], [6.788, 6.848, 17.743], [1.383, 6.974, 21.9], [4.732, 4.674, 19.341], [10.133, 5.859, 22.193], [4.885, 3.193, 23.291], [9.73, 2.745, 15.148], [7.324, 10.167, 16.926], [2.985, 8.632, 16.387], [8.964, 6.516, 11.053], [10.032, 7.149, 18.696], [10.104, 5.748, 20.089], [8.41, 9.221, 15.861], [1.853, 5.752, 13.64], [2.854, 3.395, 14.337], [10.14, 8.733, 15.953], [10.407, 1.704, 13.743], [9.935, 1.624, 16.445], [4.323, 0.138, 17.913], [8.164, 8.0, 18.836], [1.552, 4.051, 11.701], [6.071, 4.964, 17.629], [8.175, 3.79, 15.593], [1.381, 0.707, 18.335], [8.442, 9.6, 19.748], [6.925, 5.473, 12.34], [4.852, 7.068, 18.51], [8.79, 5.649, 15.473]]}, "structure_after_r2SCAN": {"cell_angstrom": [10.5, 10.5, 29.0], "elements": "O O Si O O O O O O Si Si Si Si O O Si O Si O O O Si Si O O Si O O Si O O O O Si O Si Si O O Si O O O O O O O O Si O O O Si O O O O Si Si Si Si O Si Si O O O O O Si O O Hf O O Hf O Hf Hf O O O Hf Hf O O Hf O Hf O Hf O O O Hf O Hf O O O O O Hf O O O O O O O O O O O O O O O O Hf O O Hf Hf O O O Hf O O Hf Hf O O O Hf O O Hf Hf O Hf Hf Hf Ti Ti O O Ti O O Hg O Ti O O O O Hg O O O Ti O O Ti", "tags": "1100100101001000111011101110101010011110011010010110010101100001001110102121212121212111222222121111122122221112111121111112112222112222122121221111111111111111111111", "positions_angstrom": [[2.034, 0.397, 14.577], [4.432, 8.448, 9.912], [0.344, 5.976, 6.208], [9.718, 9.804, 5.396], [5.218, 5.044, 10.398], [4.152, 6.838, 7.895], [7.251, 0.693, 5.281], [8.934, 4.005, 11.664], [0.529, 8.757, 7.515], [7.454, 10.511, 11.338], [0.458, 9.596, 8.887], [3.5, 6.407, 6.468], [5.379, 5.526, 11.94], [6.832, 5.11, 6.758], [0.654, 3.058, 7.939], [5.507, 4.121, 6.626], [6.932, 10.394, 9.79], [9.246, 8.147, 11.008], [7.455, 5.248, 9.062], [6.113, 8.684, 7.9], [1.677, 2.345, 10.273], [6.156, 4.223, 9.37], [8.449, 5.474, 12.198], [4.323, 5.068, 6.011], [0.118, 7.968, 11.82], [1.418, 8.861, 11.491], [0.935, 3.162, 17.784], [5.189, 3.599, 8.134], [0.506, 2.109, 9.215], [5.562, 2.706, 5.754], [5.044, 7.107, 12.085], [8.28, 10.356, 7.484], [8.305, 1.365, 11.6], [6.818, 10.139, 8.167], [4.544, 0.043, 5.364], [0.696, 0.137, 13.761], [4.229, 3.274, 13.814], [6.398, 0.151, 12.528], [9.62, 8.925, 9.616], [5.759, 1.071, 5.918], [3.595, 9.379, 7.515], [4.893, 3.456, 15.25], [4.813, 10.144, 14.583], [9.48, 6.137, 7.137], [4.12, 9.795, 12.085], [8.721, 3.647, 7.488], [3.735, 7.748, 5.506], [1.633, 9.205, 9.924], [0.486, 8.895, 5.881], [9.515, 2.403, 9.707], [8.223, 9.144, 11.723], [1.92, 6.02, 6.685], [4.563, 8.34, 8.319], [6.914, 3.009, 10.151], [1.916, 9.595, 5.436], [4.466, 4.535, 12.815], [0.292, 7.362, 5.311], [4.125, 8.293, 11.481], [4.927, 0.266, 13.108], [8.717, 0.44, 6.012], [3.476, 9.358, 5.886], [0.119, 4.393, 5.729], [10.071, 3.192, 6.723], [8.393, 2.742, 10.776], [9.642, 1.796, 6.011], [0.574, 0.648, 8.511], [2.609, 7.834, 11.857], [1.179, 10.272, 12.234], [4.491, 1.846, 13.056], [8.234, 5.179, 7.625], [6.859, 6.476, 15.735], [5.866, 0.78, 7.514], [6.228, 5.701, 22.087], [9.628, 6.92, 15.984], [4.479, 6.814, 21.796], [6.064, 3.032, 16.878], [6.227, 4.328, 23.559], [4.357, 9.196, 19.271], [0.981, 3.037, 23.187], [9.796, 3.146, 19.702], [2.73, 4.328, 23.558], [6.298, 5.35, 19.929], [7.98, 8.288, 23.183], [2.601, 6.873, 17.509], [0.982, 9.543, 21.6], [9.828, 8.221, 19.95], [9.662, 1.667, 18.358], [2.425, 8.314, 19.017], [2.728, 5.701, 22.084], [2.729, 9.578, 23.559], [9.729, 0.454, 22.083], [9.729, 4.331, 23.56], [2.729, 1.887, 23.614], [6.229, 7.137, 23.612], [2.051, 3.73, 16.151], [0.981, 4.292, 21.603], [1.065, 4.422, 19.436], [8.32, 5.585, 17.734], [2.241, 5.785, 15.564], [0.005, 9.326, 14.412], [4.778, 2.672, 18.451], [7.977, 4.292, 21.604], [7.98, 3.037, 23.186], [6.25, 9.952, 19.87], [9.729, 1.889, 23.611], [2.728, 7.137, 23.609], [4.479, 1.566, 21.796], [9.729, 7.14, 23.611], [2.914, 1.912, 16.48], [3.032, 4.778, 17.633], [9.609, 0.269, 19.974], [7.978, 9.542, 21.599], [7.736, 2.83, 18.195], [2.664, 3.156, 19.822], [6.29, 1.132, 16.213], [0.785, 6.148, 18.13], [7.979, 6.817, 21.795], [-0.072, 8.729, 17.641], [5.746, 8.795, 17.366], [3.36, 10.292, 15.894], [9.141, 5.772, 13.645], [8.136, 0.066, 18.103], [0.918, 9.53, 19.465], [6.229, 0.452, 22.086], [2.804, 0.145, 20.002], [0.153, 3.815, 15.301], [9.728, 9.58, 23.552], [0.98, 8.288, 23.183], [4.479, 9.539, 21.602], [0.981, 1.569, 21.796], [8.086, 4.342, 19.445], [2.821, 1.669, 18.518], [4.48, 4.29, 21.601], [6.23, 1.887, 23.612], [6.23, 9.578, 23.558], [4.48, 8.285, 23.185], [2.696, 5.636, 19.997], [7.979, 1.568, 21.795], [2.729, 0.452, 22.087], [6.345, 6.771, 17.698], [0.979, 6.817, 21.794], [4.35, 4.533, 19.299], [9.728, 5.703, 22.087], [4.48, 3.036, 23.185], [9.418, 2.575, 14.99], [6.908, 10.088, 16.788], [2.757, 8.47, 16.288], [8.686, 6.631, 11.074], [9.658, 7.039, 18.545], [9.668, 5.629, 19.934], [8.032, 9.232, 15.669], [0.813, 6.092, 14.138], [2.573, 3.336, 14.03], [9.723, 8.723, 15.93], [10.254, 1.466, 13.679], [9.533, 1.488, 16.315], [3.982, 0.031, 17.856], [7.798, 7.854, 18.685], [1.708, 2.772, 12.234], [5.68, 4.876, 17.579], [7.88, 3.715, 15.471], [0.985, 0.65, 18.26], [8.064, 9.459, 19.651], [6.882, 5.329, 12.456], [4.487, 7.04, 18.523], [8.314, 5.556, 15.662]]}, "run_times": ["melt and quench of 2 cells with the learned potential PET-MAD, 64 runs (166 atoms): 3,304 to 5,383 s each on 4 vCPUs (AMD EPYC, Intel Xeon).", "r²SCAN relaxation, 123 runs (166 atoms): 114 to 1,283 s each on 16 vCPUs (AMD EPYC, Intel Xeon).", "HSE06 single point, 4 runs (166 atoms): 434 to 530 s each on 16 vCPUs (AMD EPYC)."]}